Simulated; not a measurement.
{"formula": "Pt3CuAg2", "space_group": "P-3m1", "property": "orbital make-up of the electronic states", "method": {"name": "r²SCAN, with Löwdin's projections of the states", "program": "our DFT code", "known_error": "In our tests on 61 crystals, our DFT code and VASP agreed within 0.05 eV on a centre and 1 point on a share nine times in ten, but another choice of orbitals often changes a share by 10 to 60% of itself, and typically moves a centre by 0.1 eV, or by 0.3 for an early metal's d and 0.7 for a metal's p."}, "notes": ["Our DFT code projects the states on free atoms' orbitals, made orthogonal by Löwdin's method, and our own script averages over energy, so counts and shares are approximate.", "A shell's centre is the mean energy of the middle 80% of its filled states, over all its element's atoms, and its marks are the means around their 10% and 90% points. Its count includes its share of the bonds, so a formally empty shell has one too.", "Energies are from the Fermi level, and states are counted down to −12 eV. A shell may have gaps between its marks, so its centre is a mean and needn't be a level. Weight in a distant band can pull a mark far out, and the centre too.", "Densities of states are of both spins, and are converged to about 5%, except beside narrow peaks and in dips. Those at the Fermi level are averaged over about 0.1 eV, so beside a steep edge they take in its tail.", "The rest of the states lies in shells that aren't named, such as most elements' outer s, or in no orbital, as between the atoms. Most metals' empty p shells aren't projected on, so their neighbours' counts and shares take in part of that weight.", "These states are calculated without spin–orbit coupling, which would split Pt 5d."], "structure": {"cell": {"a": 2.773, "c": 13.713}, "sites": [["Pt", "1a", 0, 0, 0], ["Pt", "2d", "1/3", "2/3", 0.3488], ["Cu", "1b", 0, 0, 0.5], ["Ag", "2d", "1/3", "2/3", 0.8259]], "relaxed_in": "r²SCAN", "starting_structure": "a calculated one from the Open Quantum Materials Database"}, "values": {"filled_shells": {"Pt 5d": {"electrons_per_atom": 9.1, "centre_eV": -3.05, "lower_mark_eV": -5.6, "upper_mark_eV": -0.8}, "Cu 3d": {"electrons_per_atom": 9.8, "centre_eV": -2.21, "lower_mark_eV": -4.0, "upper_mark_eV": -0.9}, "Ag 4d": {"electrons_per_atom": 9.9, "centre_eV": -4.58, "lower_mark_eV": -6.2, "upper_mark_eV": -2.5}}, "states_at_the_fermi_level_per_eV_per_atom": 0.39, "mean_states_per_eV_per_atom_in_ranges_from_the_fermi_level": {"−1.5 to 0 eV": 1.16, "−0.3 to 0 eV": 0.41, "0 to 0.3 eV": 0.38, "0 to 1.5 eV": 0.33}, "shares_at_the_fermi_level_percent": {"Pt 5d": 68, "Cu 3d": 6, "Ag 4d": 3, "the rest": 23}, "states_at_the_fermi_level_per_eV_per_atom_of_its_element": {"Pt 5d": 0.52, "Cu 3d": 0.14, "Ag 4d": 0.036}}, "ground_state": {"method": "r²SCAN", "program": "our DFT code", "energy_above_hull_meV_per_atom": 4, "magnetic_order": "none"}, "notes_on_the_results": {"notes": ["Within 1.5 eV of the Fermi level the density of states, per eV and atom and averaged over about 0.1 eV, is highest (1.74) at −1.00 eV. Within 1.5 eV of the Fermi level it is lowest (0.30) at +1.35 eV."]}, "run_times": {"this_property": ["Our DFT code, r²SCAN single point with density of states (6 atoms, 675 k-points, 3,645-point k-mesh for the density of states): 12 s on 16 vCPUs (AMD EPYC)."]}}